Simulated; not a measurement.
{"material": "Pmmn RuB₂(100) on P6₃/mmc Ru(0001)", "family": "joints between two conductors", "design": {"substrate": "Ru", "film": "RuB2", "fit": 1}, "method": "One abrupt interface between two stoichiometric slabs in vacuum, at 0 K, with the film strained to the substrate. Indices are on the axes of each space group's standard setting. Each crystal was relaxed beforehand in r²SCAN+rVV10 in VASP. The learned potential PET-MAD ranked its faces and endings, and with D3 chose the arrangement, and but for magnetic metals and some other magnets set the film's thinning and inner displacements and each slab's far face, which DFT holds as they are. r²SCAN+rVV10 in our DFT code (PAW, 480 eV, dipole correction) relaxed up to 6 Å on each side of the interface, and the same atoms of each slab alone, for up to three pairs of endings. The values are those of the pair with the highest work of separation less the cost of its two cuts, which is the potential's less what the bare slabs gain in DFT.", "check_against_measurements": {"summary": "The works were compared with published values for 30 pairs. The 6 pairs of solid elements, whose values rest on estimated surface energies, were 0.27 J/m² off (root mean square), but the 24 of a metal on a carbide, nitride or boride, mostly measured as liquid drops and then raised by 28% (the median by which the solid metals' calculated surface energies exceed their liquids' measured surface tensions), were 1.3 J/m² too high on average, and their differences hardly beat predicting none (1.15 against 1.26 J/m²). The work functions of 41 faces, nearly all of elements, were 0.31 eV off, and 0.11 eV too low on average. Works between other compounds, and the distance, are unchecked. About a fifth of the library was added after this comparison: most of its magnets, ordered alloys and semimetals, every crystal of over 24 atoms, and those with Pr, Nd or a noble gas.", "properties": {"work of separation": {"bar": "missed, with an error in a change of 1.18 J/m², against a bar of 0.45 and 1.44 for predicting no change", "least_change_taken_as_resolved": "1.45 J/m²"}, "contact potential": {"bar": "missed, with an error in a change of 0.41 eV, against a bar of 0.30 and 0.82 for predicting no change", "least_change_taken_as_resolved": "0.45 eV"}}}, "warnings": ["Nothing tests how far the two crystals would react in time, or whether this interface could be grown. Other faces, endings or oxygen contents can give very different values."], "substrate": {"formula": "Ru", "space_group": "P6_3/mmc", "lattice_lengths_A": [2.699, 2.699, 4.267], "face": "(0001)", "cells_in_the_ending": 1, "outer_planes_before_relaxing": "Ru, Ru at 2.1 Å", "bare_work_function_eV": 5.13}, "film": {"formula": "RuB2", "space_group": "Pmmn", "lattice_lengths_A": [2.861, 4.645, 4.038], "face": "(100)", "cells_in_the_ending": 1, "outer_planes_before_relaxing": "RuB₂, RuB₂ at 1.4 Å, RuB₂ at 2.9 Å", "on_the_relaxed_bare_face": "each element's outermost atom lies at a depth of 0.0 Å for B and 0.2 Å for Ru", "note": "The lattice lengths are the unstrained crystal's, and the bare levels the strained film's.", "bare_work_function_eV": 5.16}, "fit": "2 cells of RuB₂(100) on 6 of Ru(0001), with [010] along [1-100], in 37.9 Å² and 84 atoms; the film is strained by +0.7% and +0.3% in the plane and −0.1% along its normal", "values": {"work_of_separation_J_per_m2": 4.6, "shortest_distance_across_A": 2.1, "contact_potential_eV": 0.03}, "standard_errors": {}, "definitions": {"work_of_separation_J_per_m2": "The energy to part the interface into two relaxed slabs, with the film still strained.", "shortest_distance_across_A": "The shortest distance between an atom of the substrate and one of the film.", "contact_potential_eV": "The film's work function less the substrate's, on the bare faces that join."}, "search": ["the learned potential PET-MAD, with D3's dispersion, relaxed 32 placings, and has a work of separation of 4.81 J/m² for this one", "Ru ends, before relaxing and in one cell of its face, in Ru, Ru at 2.1 Å", "RuB₂ ends, before relaxing and in one cell of its face, in RuB₂, RuB₂ at 1.4 Å, RuB₂ at 2.9 Å"], "other_endings": [], "bonding": "shortest distance across 2.10 Å (B–Ru, the film's atom first); contacts within 1.17 times their covalent radii and 0.7 Å of both atoms' shortest: B–Ru 31.7 per nm² at 2.10–2.53 Å, Ru–Ru 7.9 per nm² at 2.40–2.79 Å", "structure": {"cell_A": [[0.0, 4.675, 0.0], [-8.097, 0.0, 0.0], [0.0, 0.0, 35.84]], "symbols": "Ru Ru Ru Ru Ru Ru Ru Ru Ru Ru Ru Ru Ru Ru Ru Ru Ru Ru Ru Ru Ru Ru Ru Ru Ru Ru Ru Ru Ru Ru Ru Ru Ru Ru Ru Ru Ru B B Ru B B Ru B B Ru B B Ru B B Ru B B Ru B B Ru B B Ru B B Ru B B Ru B B Ru B B Ru B B Ru B B Ru B B Ru B B", "substrate_atoms": 36, "positions_from_the_learned_potential_A": [[-5.4, 1.56, 6.77], [-4.05, 0.78, 8.82], [-5.4, 1.56, 10.97], [-4.05, 0.75, 13.12], [-5.38, 1.59, 15.23], [-4.07, 0.8, 17.41], [-6.75, 3.89, 6.77], [-5.4, 3.12, 8.82], [-6.75, 3.89, 10.97], [-5.38, 3.12, 13.1], [-6.74, 3.84, 15.23], [-5.46, 3.12, 17.61], [-2.7, 1.56, 6.77], [-1.35, 0.78, 8.82], [-2.7, 1.56, 10.97], [-1.37, 0.77, 13.08], [-2.72, 1.59, 15.22], [-1.27, 0.78, 17.13], [-4.05, 3.89, 6.77], [-2.7, 3.12, 8.82], [-4.05, 3.89, 10.97], [-2.72, 3.12, 13.1], [-4.05, 3.85, 15.32], [-2.65, 3.12, 17.6], [-8.1, 1.56, 6.77], [-6.75, 0.78, 8.82], [-0.0, 1.56, 10.97], [-6.73, 0.77, 13.09], [-8.1, 1.61, 15.09], [-6.82, 0.78, 17.14], [-1.35, 3.89, 6.77], [-8.1, 3.12, 8.82], [-1.35, 3.89, 10.97], [-8.09, 3.15, 13.06], [-1.35, 3.84, 15.2], [-0.02, 3.15, 17.42], [-5.21, 3.14, 29.01], [-3.24, 2.3, 29.07], [-3.23, 3.99, 29.07], [-2.4, 0.8, 27.83], [-4.37, 1.7, 27.79], [-4.37, 4.57, 27.79], [-5.2, 3.14, 26.27], [-3.24, 2.23, 26.34], [-3.24, 4.05, 26.34], [-2.36, 0.8, 24.92], [-4.33, 1.72, 24.91], [-4.33, 4.56, 24.9], [-5.16, 3.14, 23.46], [-3.19, 2.22, 23.49], [-3.19, 4.06, 23.49], [-2.3, 0.8, 22.15], [-4.27, 1.71, 22.05], [-4.26, 4.57, 22.05], [-5.08, 3.14, 20.61], [-3.09, 2.22, 20.68], [-3.09, 4.06, 20.68], [-2.23, 0.8, 19.43], [-4.0, 2.15, 19.05], [-4.0, 4.11, 19.01], [-1.16, 3.14, 29.01], [-7.29, 2.3, 29.07], [-7.28, 3.99, 29.07], [-6.45, 0.8, 27.83], [-0.32, 1.7, 27.79], [-0.32, 4.57, 27.79], [-1.15, 3.14, 26.27], [-7.29, 2.23, 26.34], [-7.29, 4.05, 26.34], [-6.41, 0.8, 24.92], [-0.28, 1.72, 24.91], [-0.28, 4.56, 24.9], [-1.11, 3.14, 23.4], [-7.25, 2.22, 23.47], [-7.25, 4.06, 23.47], [-6.37, 0.8, 22.14], [-0.22, 1.72, 21.99], [-0.22, 4.56, 21.99], [-0.96, 3.14, 20.41], [-7.13, 2.21, 20.59], [-7.13, 4.07, 20.6], [-6.05, 0.81, 19.46], [-0.01, 1.68, 19.01], [-8.1, 4.58, 19.05]], "relaxed_positions_A": [[-5.4, 1.56, 6.77], [-4.05, 0.78, 8.82], [-5.4, 1.56, 10.97], [-4.06, 0.74, 13.14], [-5.41, 1.56, 15.25], [-4.07, 0.78, 17.4], [-6.75, 3.89, 6.77], [-5.4, 3.12, 8.82], [-6.75, 3.89, 10.97], [-5.39, 3.1, 13.11], [-6.75, 3.83, 15.26], [-5.42, 3.1, 17.52], [-2.7, 1.56, 6.77], [-1.35, 0.78, 8.82], [-2.7, 1.56, 10.97], [-1.37, 0.75, 13.1], [-2.71, 1.56, 15.23], [-1.28, 0.76, 17.16], [-4.05, 3.89, 6.77], [-2.7, 3.12, 8.82], [-4.05, 3.89, 10.97], [-2.72, 3.1, 13.12], [-4.06, 3.85, 15.31], [-2.72, 3.09, 17.52], [-8.1, 1.56, 6.77], [-6.75, 0.78, 8.82], [-0.0, 1.56, 10.97], [-6.74, 0.75, 13.1], [-8.11, 1.58, 15.12], [-6.83, 0.75, 17.18], [-1.35, 3.89, 6.77], [-8.1, 3.12, 8.82], [-1.35, 3.89, 10.97], [-8.1, 3.12, 13.1], [-1.37, 3.84, 15.23], [-0.06, 3.15, 17.48], [-5.14, 3.18, 29.08], [-3.17, 2.34, 29.14], [-3.17, 4.03, 29.15], [-2.34, 0.85, 27.91], [-4.31, 1.74, 27.87], [-4.31, 4.62, 27.87], [-5.13, 3.18, 26.35], [-3.18, 2.27, 26.42], [-3.17, 4.09, 26.42], [-2.3, 0.84, 25.0], [-4.26, 1.76, 24.98], [-4.26, 4.6, 24.98], [-5.11, 3.18, 23.52], [-3.14, 2.26, 23.55], [-3.14, 4.1, 23.55], [-2.27, 0.84, 22.2], [-4.23, 1.76, 22.11], [-4.23, 4.61, 22.1], [-5.06, 3.19, 20.67], [-3.07, 2.26, 20.71], [-3.08, 4.11, 20.69], [-2.17, 0.85, 19.45], [-4.02, 2.12, 19.09], [-3.98, 4.12, 19.02], [-1.1, 3.18, 29.08], [-7.22, 2.34, 29.14], [-7.22, 4.03, 29.15], [-6.39, 0.85, 27.91], [-0.26, 1.74, 27.87], [-0.26, 4.62, 27.87], [-1.08, 3.18, 26.35], [-7.22, 2.27, 26.42], [-7.22, 4.09, 26.42], [-6.35, 0.84, 25.0], [-0.22, 1.76, 24.98], [-0.21, 4.6, 24.98], [-1.06, 3.18, 23.48], [-7.2, 2.26, 23.54], [-7.2, 4.1, 23.54], [-6.32, 0.84, 22.2], [-0.17, 1.76, 22.07], [-0.17, 4.6, 22.06], [-0.97, 3.18, 20.51], [-7.1, 2.27, 20.65], [-7.1, 4.11, 20.64], [-6.1, 0.88, 19.46], [-0.01, 1.73, 19.12], [-8.1, 4.59, 19.12]], "largest_force_eV_per_A": 0.04}, "run_times": ["structure search with the learned potential PET-MAD and D3 (84 atoms): 170 s on 16 vCPUs (AMD EPYC).", "r²SCAN+rVV10 relaxation of a slab in our DFT code, 3 runs (36 to 84 atoms): 30 to 104 s each on 16 vCPUs (AMD EPYC, Intel Xeon).", "r²SCAN+rVV10 single point of a slab in our DFT code, 3 runs (36 to 84 atoms): 23 to 134 s each on 16 vCPUs (AMD EPYC, Intel Xeon)."]}